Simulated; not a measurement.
{"formula": "Ta5VW6", "space_group": "Immm", "property": "Bader charges", "method": {"name": "r²SCAN, with Bader's analysis of the density", "program": "our DFT code", "known_error": "In our tests on over 100 crystals, our DFT code's and VASP's mean charges of an element differed by 0.01 e in the median, and by about 0.3 e at most, in perchlorates, where our DFT code's match a calculation with all the electrons."}, "notes": ["Sites are numbered by element in the order of the structure's list, and are given only where an element's atoms differ by 0.05 e or more.", "A Bader charge is not an oxidation state: in a salt it's usually smaller, and in an alloy it also counts how the atoms share the space.", "Our own script averages the atoms' charges, and gives any maximum of the density on a bond between two like atoms of a non-metal or metalloid to those atoms.", "Electrons between the atoms, as in an electride, count as an atom's unless the density has a maximum there.", "The values leave out spin–orbit coupling."], "values": {"mean_charges_e": {"Ta": 0.67, "V": 0.83, "W": -0.7}, "charges_of_unlike_sites_e": {"Ta1": 0.64, "Ta2": 0.65, "Ta3": 0.7}, "mean_basin_volumes_Å3": {"Ta": 14.6, "V": 10.6, "W": 18.9}}, "structure": {"cell": {"a": 4.534, "b": 6.407, "c": 13.572}, "sites": [["Ta", "2a", 0, 0, 0], ["Ta", "4i", 0, 0, 0.3338], ["Ta", "4j", 0.5, 0, 0.1663], ["V", "2d", 0.5, 0, 0.5], ["W", "4h", 0, 0.2443, 0.5], ["W", "8l", 0, 0.2529, 0.1644]], "relaxed_in": "r²SCAN", "starting_structure": "a calculated one from the Alexandria database"}, "ground_state": {"method": "r²SCAN", "program": "our DFT code", "energy_above_hull_meV_per_atom": 51, "magnetic_order": "none"}, "run_times": {"this_property": ["Our DFT code, r²SCAN single point with Bader charges (12 atoms, 480 k-points): 22 s on 16 vCPUs (AMD EPYC)."]}}